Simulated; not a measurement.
{"formula": "Y3Ir2Ge3", "space_group": "Cmcm", "property": "vacancy", "of": {"defect": "Ge vacancy", "site": ["Ge", "8f", 0, 0.1254, 0.0355], "charge": 0}, "method": {"name": "r²SCAN supercell, relaxed in a fixed cell", "program": "dft", "known_error": "In 25 pure metals the vacancy's energy was 0.3 eV from the measured one on average and up to 1.1 eV off; no alloy or metallic compound was checked, and of magnetic compounds only two oxides, whose O vacancies were 0.3 and 0.9 eV too high."}, "notes": ["It is in a supercell of 80 atoms that repeats every 10.5 Å.", "In the compound the chemical potential of Ge is at most its element's, and wherever it is lower, the vacancy costs less by as much.", "An element's sites are numbered in the order in which the structure lists them.", "The values leave out spin–orbit coupling."], "values": {"formation_energy_with_its_atom_put_in_its_element_eV": 2.61, "the_same_with_no_atom_moved_eV": 2.85, "element_as": "Ge (space group Fd-3m)", "change_of_net_moment_muB": 0.0}, "structure": {"cell": {"a": 4.296, "b": 10.48, "c": 14.302}, "sites": [["Y", "4c", 0, 0.1409, 0.25], ["Y", "8f", 0, 0.415, 0.1099], ["Ir", "8f", 0, 0.2998, 0.6019], ["Ge", "4c", 0, 0.8411, 0.25], ["Ge", "8f", 0, 0.1254, 0.0355]], "relaxed_in": "r²SCAN", "starting_structure": "a calculated one from the Materials Cloud three-dimensional crystals database, as copied in the data set Massive Atomic Diversity"}, "ground_state": {"method": "r²SCAN", "program": "dft", "energy_above_hull_meV_per_atom": 0, "magnetic_order": "none"}, "notes_on_the_results": {"notes": ["Of the sites that DFT relaxed, the cheapest is Ge2.", "Relaxing moves the nearest atoms: 3 Ir by 0.08 Å outwards on average; 1 Ge by 0.04 Å outwards.", "A learned potential (PET-OMat) gave DFT its first guesses, and found no other low minimum by pushing the atoms around this vacancy. Also relaxed: Ge1, 0.93 eV higher (its largest move is Y's 0.24 Å). That comparison is only on the relaxation's coarser k-points."]}, "run_times": {"this_property": ["The learned potential PET-OMat, relaxations of a supercell with a vacancy (79 atoms, 2 defect positions): 31 s on 16 vCPUs (Intel Xeon).", "r²SCAN relaxation in a fixed cell, 3 runs (18 k-points, 5 steps): from 2.3 min (79 atoms) to 2.5 min (80 atoms) on 16 vCPUs (Intel Xeon), summing to 7.1 min.", "r²SCAN single point, 8 runs: from 77 s (79 atoms, 18 k-points) to 7.2 min (79 atoms, 96 k-points) on 16 vCPUs (Intel Xeon), summing to 29 min.", "r²SCAN single point (16 atoms, 90 k-points): 48 s on 4 vCPUs (Intel Xeon).", "Together these used 9.8 vCPU-hours.", "Its runs, timed or not, include those on the perfect crystal, but not any shared ones behind its element's energy."]}}